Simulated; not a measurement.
{"formula": "Fe2Co3Ge", "space_group": "P-3m1", "property": "relaxed structure and formation energy", "method": {"name": "r²SCAN", "program": "dft", "known_error": "On magnetic metals in our tests, it missed measured formation enthalpies by 0.08 eV per atom and volumes by 2% on average."}, "notes": ["A learned potential took the relaxation's first steps, and DFT finished it. No distortion of lower symmetry was looked for, except any that an order of spins or orbitals brings, so the crystal may be unstable against one.", "The hull is built from a list of measured and predicted phases of these elements, in the same method. Most of those were relaxed by a learned potential and then loosely by DFT, which in a few left the potential's cell as it was.", "In our tests the cohesive energies of 22 transition metals missed by 0.4 eV per atom on average, and a compound carries its elements' errors in proportion.", "The states at the Fermi level are averaged over about 0.1 eV.", "A label such as Co1 counts that element's sites, in the structure's order.", "The formation energy is relative to ferromagnetic bcc Fe, ferromagnetic fcc Co (lower in r²SCAN than its usual form) and diamond Ge.", "r²SCAN puts the magnetic metals Cr, Fe and Co too low in energy beside many of their compounds, so one that has been made can seem unstable, most of all where that element is among its competing phases. In our tests, the formation energies of CoSb, Co₂P, Zr₂Co, HfCo₂, FeGe, FeSi and Cr₃Si lay about 0.1 to 0.2 eV per atom above measured ones, but those of Pt's alloys with Cr or Fe (CrPt₃, FePt, FePt₃ and Fe₃Pt) lay about as far below.", "r²SCAN can give a metal moments that are too large, or that the real one lacks, and can choose the wrong order."], "structure": {"cell": {"a": 4.024, "c": 4.963}, "sites": [["Fe", "2d", "1/3", "2/3", 0.1686], ["Co", "1a", 0, 0, 0], ["Co", "2d", "1/3", "2/3", 0.6731], ["Ge", "1b", 0, 0, 0.5]], "relaxed_in": "r²SCAN", "before_relaxation": {"source": "a calculated one from the Alexandria database", "space_group": "P-3m1", "cell": {"a": 4.038, "c": 4.966}, "sites": [["Fe", "2d", "1/3", "2/3", 0.1628], ["Co", "1a", 0, 0, 0], ["Co", "2d", "1/3", "2/3", 0.6684], ["Ge", "1b", 0, 0, 0.5]]}}, "values": {"formation_energy_eV_per_atom": -0.205, "energy_above_hull_meV_per_atom": 5, "cohesive_energy_eV_per_atom": 4.77, "band_gap_eV": 0.0, "states_at_fermi_level_per_eV_per_atom": 0.17, "unenhanced_sommerfeld_coefficient_mJ_per_K2_per_mol_of_atoms": 0.4, "density_g_per_cm3": 8.62, "volume_Å3_per_atom": 11.6, "magnetic_order": "ferromagnetic", "kind_of_order_is_decided_in_this_method": true, "net_moment_μB_per_formula_unit": 10.99, "dimensions_of_bonding": 3, "is_polar": false, "nearest_neighbours_Å": {"Fe–Co": 2.45, "Co–Ge": 2.48}, "neighbours": {"Fe": "8 Co at 2.45 to 2.50 Å, 3 Ge at 2.85 Å and 3 Fe at 2.86 Å", "Co1": "6 Fe at 2.47 Å, 2 Ge at 2.48 Å and 6 Co at 2.83 Å", "Co2": "5 Fe (3 at 2.45, 1 at 2.46 and 1 at 2.50 Å), 3 Ge at 2.48 Å and 6 Co (3 at 2.83 and 3 at 2.89 Å)", "Ge": "8 Co at 2.48 Å and 6 Fe at 2.85 Å"}, "lowest_mixture_of_other_formulas": [{"formula": "Co2FeGe", "space_group": "Fm-3m", "share_of_atoms": 0.667, "formation_energy_eV_per_atom": -0.205, "structure_is_from": "the Materials Project"}, {"formula": "FeCo", "space_group": "Pm-3m", "share_of_atoms": 0.333, "formation_energy_eV_per_atom": -0.219, "structure_is_from": "the Materials Project"}], "energy_above_that_mixture_meV_per_atom": 5}, "notes_on_the_results": {"notes": ["Another structure of this formula, one from Alexandria in space group P-3m1 too, lies 3 meV per atom below the crystal, which counts as a tie, and has nearly the same volume."]}, "run_times": {"relaxation_and_ground_state": ["The learned potential PET-OMat, first guess at the structure, which DFT may not use (6 atoms): 7 s on 4 vCPUs (Intel Xeon).", "r²SCAN single point, 15 runs: from 19 s (6 atoms, 864 k-points, spin-polarised, light settings) to 5.6 min (12 atoms, 400 k-points, spin-polarised, light settings) on 4 vCPUs (AMD EPYC), summing to 34 min.", "r²SCAN single point, 8 runs (12 atoms, spin-polarised): from 15 s (576 k-points) to 57 s (432 k-points, light settings) on 16 vCPUs (AMD EPYC), summing to 3.8 min.", "r²SCAN single point, 3 runs (12 atoms, spin-polarised, light settings): from 1.8 min (400 k-points) to 3.4 min (432 k-points) on 32 vCPUs, summing to 7.5 min.", "r²SCAN relaxation, 4 runs (spin-polarised): from 29 s (12 atoms, 243 k-points, 5 steps) to 2.9 min (12 atoms, 280 k-points, 10 steps) on 16 vCPUs, summing to 5.2 min.", "r²SCAN single point with band energies (6 atoms, 1,152 k-points, bands at 359 k-points, spin-polarised): 35 s on 16 vCPUs (Intel Xeon).", "r²SCAN single point with band energies, 2 runs (6 atoms, 1,152 k-points, spin-polarised): 25 s (bands at 27 k-points) and 43 s (bands at 15 k-points) on 4 vCPUs (AMD EPYC).", "Together these used 8.9 vCPU-hours."]}}